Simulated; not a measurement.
{"series": "Core levels of the products of the adsorption of SiCl4 on bare Cu", "what_changes": "the face", "about": "These values are gathered from the members' own records, and the series may have further members that aren't given here. A pair of members is compared in the methods that have both. The methods disagree on it if two put it in opposite orders, each by more than any stated margin, and it's otherwise too close to tell if one is within that margin. Signs are counted likewise. A percentage is null where the mean size is within the margin. Agreement between methods doesn't show that they're right.", "quantities": [{"quantity": "Si 2p3/2 binding energy from the Fermi level, in eV", "methods_and_checks": ["Plane-wave PAW DFT in VASP 6.6.1, as the difference of total energies with and without a core hole, corrected on a surface for the hole's periodic images. Each functional takes the same structure, which r²SCAN+rVV10 in our DFT code relaxed, mostly from a learned potential's proposal. Each element's binding energies are tied to one measured line, so the functionals' agreement on their size shows little, and it's their changes between members that test them. The runs have a frozen core, and on our test molecules r²SCAN's 2p shifts of Al, Si, P and S were on average 6 to 7% larger than all-electron PySCF's, by up to 0.6 eV, and some metals' were off by as large a share or more. A small shift whose initial- and final-state parts nearly cancel can be off by a larger one. A member with unlike atoms of an element gives the sort that its note names. Unless the quantity names an element, that atom can be of another element from one member to the next, as the one that binds comes first. Outside metals each face has its own zero, its vacuum level, so a change of binding energy between faces includes that of their potentials, and spectra wouldn't show it as it stands. Members can differ in their site and coverage, and their own records have the known errors."], "members": [{"member": "bare Cu(111)", "note": "2p3/2 of Si in Cl3Si, bonded to 3 Cl, and to Cu of the surface; its sort is unchecked against measurements", "r²SCAN": 101.47, "RPBE": 101.39, "PBEsol": 101.41}, {"member": "bare Cu(100)", "note": "2p3/2 of Si in Cl3Si, bonded to 3 Cl, and to Cu of the surface; its sort is unchecked against measurements", "r²SCAN": 101.58, "RPBE": 101.49, "PBEsol": 101.51}], "agreement": {"margin": 0.1, "all methods": {"on_each_member's_sign": {"agree": 2, "disagree": 0}, "on_each_pair's_order": {"agree": 0, "disagree": 0, "too_close_to_tell": 1}}, "RPBE against r²SCAN": {"on_each_member's_sign": {"agree": 2, "disagree": 0}, "on_each_pair's_order": {"agree": 0, "disagree": 0, "too_close_to_tell": 1}, "mean_difference": -0.085, "mean_absolute_difference_as_percent_of_the_mean_size": 0.1, "mean_absolute_difference_in_changes_between_members_as_percent_of_their_mean_size": 9.1}, "PBEsol against r²SCAN": {"on_each_member's_sign": {"agree": 2, "disagree": 0}, "on_each_pair's_order": {"agree": 0, "disagree": 0, "too_close_to_tell": 1}, "mean_difference": -0.065, "mean_absolute_difference_as_percent_of_the_mean_size": 0.1, "mean_absolute_difference_in_changes_between_members_as_percent_of_their_mean_size": 9.1}}}, {"quantity": "shift from free SiCl4's Si bonded to 4 Cl, in eV", "methods_and_checks": ["Plane-wave PAW DFT in VASP 6.6.1, as the difference of total energies with and without a core hole, corrected on a surface for the hole's periodic images. Each functional takes the same structure, which r²SCAN+rVV10 in our DFT code relaxed, mostly from a learned potential's proposal. Each element's binding energies are tied to one measured line, so the functionals' agreement on their size shows little, and it's their changes between members that test them. The runs have a frozen core, and on our test molecules r²SCAN's 2p shifts of Al, Si, P and S were on average 6 to 7% larger than all-electron PySCF's, by up to 0.6 eV, and some metals' were off by as large a share or more. A small shift whose initial- and final-state parts nearly cancel can be off by a larger one. A member with unlike atoms of an element gives the sort that its note names. Unless the quantity names an element, that atom can be of another element from one member to the next, as the one that binds comes first. Outside metals each face has its own zero, its vacuum level, so a change of binding energy between faces includes that of their potentials, and spectra wouldn't show it as it stands. Members can differ in their site and coverage, and their own records have the known errors."], "members": [{"member": "bare Cu(111)", "note": "2p3/2 of Si in Cl3Si, bonded to 3 Cl, and to Cu of the surface; counted from free SiCl4's Si bonded to 4 Cl; its sort is unchecked against measurements", "r²SCAN": -3.88, "RPBE": -3.91, "PBEsol": -3.66}, {"member": "bare Cu(100)", "note": "2p3/2 of Si in Cl3Si, bonded to 3 Cl, and to Cu of the surface; counted from free SiCl4's Si bonded to 4 Cl; its sort is unchecked against measurements", "r²SCAN": -4.03, "RPBE": -4.05, "PBEsol": -3.8}], "agreement": {"margin": 0.1, "all methods": {"on_each_member's_sign": {"agree": 2, "disagree": 0}, "on_each_pair's_order": {"agree": 1, "disagree": 0}}, "RPBE against r²SCAN": {"on_each_member's_sign": {"agree": 2, "disagree": 0}, "on_each_pair's_order": {"agree": 1, "disagree": 0}, "mean_difference": -0.025, "mean_absolute_difference_as_percent_of_the_mean_size": 0.6, "mean_absolute_difference_in_changes_between_members_as_percent_of_their_mean_size": 6.7}, "PBEsol against r²SCAN": {"on_each_member's_sign": {"agree": 2, "disagree": 0}, "on_each_pair's_order": {"agree": 1, "disagree": 0}, "mean_difference": 0.225, "mean_absolute_difference_as_percent_of_the_mean_size": 5.7, "mean_absolute_difference_in_changes_between_members_as_percent_of_their_mean_size": 6.7}}}, {"quantity": "Cl 2p3/2 binding energy from the Fermi level, in eV", "methods_and_checks": ["Plane-wave PAW DFT in VASP 6.6.1, as the difference of total energies with and without a core hole, corrected on a surface for the hole's periodic images. Each functional takes the same structure, which r²SCAN+rVV10 in our DFT code relaxed, mostly from a learned potential's proposal. Each element's binding energies are tied to one measured line, so the functionals' agreement on their size shows little, and it's their changes between members that test them. The runs have a frozen core, and on our test molecules r²SCAN's 2p shifts of Al, Si, P and S were on average 6 to 7% larger than all-electron PySCF's, by up to 0.6 eV, and some metals' were off by as large a share or more. A small shift whose initial- and final-state parts nearly cancel can be off by a larger one. A member with unlike atoms of an element gives the sort that its note names. Unless the quantity names an element, that atom can be of another element from one member to the next, as the one that binds comes first. Outside metals each face has its own zero, its vacuum level, so a change of binding energy between faces includes that of their potentials, and spectra wouldn't show it as it stands. Members can differ in their site and coverage, and their own records have the known errors."], "members": [{"member": "bare Cu(111)", "note": "2p3/2 of Cl, bonded to 3 Cu of the surface; its sort is unchecked against measurements", "r²SCAN": 198.32, "RPBE": 198.38, "PBEsol": 198.39}, {"member": "bare Cu(100)", "note": "2p3/2 of Cl, bonded to 4 Cu of the surface; its sort is unchecked against measurements", "r²SCAN": 198.69, "RPBE": 198.72, "PBEsol": 198.74}], "agreement": {"margin": 0.1, "all methods": {"on_each_member's_sign": {"agree": 2, "disagree": 0}, "on_each_pair's_order": {"agree": 1, "disagree": 0}}, "RPBE against r²SCAN": {"on_each_member's_sign": {"agree": 2, "disagree": 0}, "on_each_pair's_order": {"agree": 1, "disagree": 0}, "mean_difference": 0.045, "mean_absolute_difference_as_percent_of_the_mean_size": 0.0, "mean_absolute_difference_in_changes_between_members_as_percent_of_their_mean_size": 8.1}, "PBEsol against r²SCAN": {"on_each_member's_sign": {"agree": 2, "disagree": 0}, "on_each_pair's_order": {"agree": 1, "disagree": 0}, "mean_difference": 0.06, "mean_absolute_difference_as_percent_of_the_mean_size": 0.0, "mean_absolute_difference_in_changes_between_members_as_percent_of_their_mean_size": 5.4}}}, {"quantity": "shift from free SiCl4's Cl bonded to Si, in eV", "methods_and_checks": ["Plane-wave PAW DFT in VASP 6.6.1, as the difference of total energies with and without a core hole, corrected on a surface for the hole's periodic images. Each functional takes the same structure, which r²SCAN+rVV10 in our DFT code relaxed, mostly from a learned potential's proposal. Each element's binding energies are tied to one measured line, so the functionals' agreement on their size shows little, and it's their changes between members that test them. The runs have a frozen core, and on our test molecules r²SCAN's 2p shifts of Al, Si, P and S were on average 6 to 7% larger than all-electron PySCF's, by up to 0.6 eV, and some metals' were off by as large a share or more. A small shift whose initial- and final-state parts nearly cancel can be off by a larger one. A member with unlike atoms of an element gives the sort that its note names. Unless the quantity names an element, that atom can be of another element from one member to the next, as the one that binds comes first. Outside metals each face has its own zero, its vacuum level, so a change of binding energy between faces includes that of their potentials, and spectra wouldn't show it as it stands. Members can differ in their site and coverage, and their own records have the known errors."], "members": [{"member": "bare Cu(111)", "note": "2p3/2 of Cl, bonded to 3 Cu of the surface; counted from free SiCl4's Cl bonded to Si; its sort is unchecked against measurements", "r²SCAN": -3.55, "RPBE": -3.62, "PBEsol": -3.38}, {"member": "bare Cu(100)", "note": "2p3/2 of Cl, bonded to 4 Cu of the surface; counted from free SiCl4's Cl bonded to Si; its sort is unchecked against measurements", "r²SCAN": -3.44, "RPBE": -3.51, "PBEsol": -3.28}], "agreement": {"margin": 0.1, "all methods": {"on_each_member's_sign": {"agree": 2, "disagree": 0}, "on_each_pair's_order": {"agree": 0, "disagree": 0, "too_close_to_tell": 1}}, "RPBE against r²SCAN": {"on_each_member's_sign": {"agree": 2, "disagree": 0}, "on_each_pair's_order": {"agree": 1, "disagree": 0}, "mean_difference": -0.07, "mean_absolute_difference_as_percent_of_the_mean_size": 2.0, "mean_absolute_difference_in_changes_between_members_as_percent_of_their_mean_size": 0.0}, "PBEsol against r²SCAN": {"on_each_member's_sign": {"agree": 2, "disagree": 0}, "on_each_pair's_order": {"agree": 0, "disagree": 0, "too_close_to_tell": 1}, "mean_difference": 0.165, "mean_absolute_difference_as_percent_of_the_mean_size": 4.7, "mean_absolute_difference_in_changes_between_members_as_percent_of_their_mean_size": 9.1}}}, {"quantity": "shift from the substrate's own line, of a surface atom that the species has changed, in eV", "methods_and_checks": ["Plane-wave PAW DFT in VASP 6.6.1, as the difference of total energies with and without a core hole, corrected on a surface for the hole's periodic images. Each functional takes the same structure, which r²SCAN+rVV10 in our DFT code relaxed, mostly from a learned potential's proposal. Each element's binding energies are tied to one measured line, so the functionals' agreement on their size shows little, and it's their changes between members that test them. The runs have a frozen core, and on our test molecules r²SCAN's 2p shifts of Al, Si, P and S were on average 6 to 7% larger than all-electron PySCF's, by up to 0.6 eV, and some metals' were off by as large a share or more. A small shift whose initial- and final-state parts nearly cancel can be off by a larger one. A member with unlike atoms of an element gives the sort that its note names. Unless the quantity names an element, that atom can be of another element from one member to the next, as the one that binds comes first. Outside metals each face has its own zero, its vacuum level, so a change of binding energy between faces includes that of their potentials, and spectra wouldn't show it as it stands. Members can differ in their site and coverage, and their own records have the known errors."], "members": [{"member": "bare Cu(111)", "note": "2p3/2 of surface Cu bonded to 9 Cu, and to Si of the species; its sort is unchecked against measurements", "r²SCAN": 0.47, "RPBE": 0.46, "PBEsol": 0.46}, {"member": "bare Cu(100)", "note": "2p3/2 of surface Cu bonded to 8 Cu, and to Si of the species; its sort is unchecked against measurements", "r²SCAN": 0.34, "RPBE": 0.34, "PBEsol": 0.33}], "agreement": {"margin": 0.1, "all methods": {"on_each_member's_sign": {"agree": 2, "disagree": 0}, "on_each_pair's_order": {"agree": 1, "disagree": 0}}, "RPBE against r²SCAN": {"on_each_member's_sign": {"agree": 2, "disagree": 0}, "on_each_pair's_order": {"agree": 1, "disagree": 0}, "mean_difference": -0.005, "mean_absolute_difference_as_percent_of_the_mean_size": 1.2, "mean_absolute_difference_in_changes_between_members_as_percent_of_their_mean_size": 7.7}, "PBEsol against r²SCAN": {"on_each_member's_sign": {"agree": 2, "disagree": 0}, "on_each_pair's_order": {"agree": 1, "disagree": 0}, "mean_difference": -0.01, "mean_absolute_difference_as_percent_of_the_mean_size": 2.5, "mean_absolute_difference_in_changes_between_members_as_percent_of_their_mean_size": 0.0}}}]}